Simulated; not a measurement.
{"formula": "Y2MgCu2", "space_group": "Immm", "property": "optical response and colour of a metal", "method": {"name": "r²SCAN", "program": "dft", "known_error": "In our tests on 21 metals, its reflectance near 633 nm missed the measured one by 4 percentage points in the median, but by 19 to 28 in copper, TiN and AuAl₂, and in an earlier test by 38 in VN."}, "notes": ["The spectrum is that of independent particles, without local fields or spin–orbit coupling. The free electrons' damping isn't calculated, but taken as 0.1 eV. The transitions between bands are smeared by 0.1 eV, and their lifetimes, which would smooth peaks and dips, are left out.", "A reflectance is a flat surface's at normal incidence, and the colour is that of its mirror reflection in daylight. They and ε are means over polarisations. The film is free-standing and has that mean ε, and the sunlight is AM1.5G. The sphere is far smaller than the wavelength, and a value for a range is a mean over photon energy.", "r²SCAN puts the filled d bands of Cu too high, so any transitions from them begin too low, in a true metal by some tenths of an eV.", "The lowest plasmon is taken as the first energy at which ε₁ rises through zero with an ε₂ under 2, or under 5 if that zero is sharp. The strongest peak of energy loss can lie far higher. Over 8 eV ε₁ often grazes zero, so the plasmon can be many eV wide, and another zero could have counted. Its energy hasn't been tested against measurement."], "values": {"unscreened_plasma_energy_of_free_electrons_eV": 4.41, "least_unscreened_plasma_energy_over_polarisations_eV": 3.14, "polarisation_of_plasmon_and_onset": "along b", "lowest_plasmon_eV": 12.18, "interband_onset_eV": null, "reflectance_percent": {"450 nm": 49, "550 nm": 62, "633 nm": 67, "650 nm": 68}, "permittivity_at_633_nm": {"ε1": -10, "ε2": 13}, "interband_ε2": {"0.5 eV": 50, "0.75 eV": 39, "1 eV": 36, "1.25 eV": 27, "1.5 eV": 22, "2 eV": 12, "3 eV": 5.0, "5 eV": 4.2}, "plasmonic_quality_−ε1/ε2_at_633_nm": 0.76, "colour_CIELAB": {"L*": 83, "a*": -1, "b*": 12, "C*": 12}, "sunlight_absorbed_by_an_opaque_piece_percent": 35, "daylight_through_a_10_nm_film_percent": 37, "width_of_hyperbolic_range_eV": 0.0, "absorption_of_a_small_sphere_in_water_um2_per_um3": {"400 to 700 nm": 31, "700 to 1350 nm": 4.9}, "mean_interband_ε2_from_800_to_2500_nm": 34}, "structure": {"cell": {"a": 4.473, "b": 5.889, "c": 8.12}, "sites": [["Y", "4i", 0, 0, 0.2903], ["Mg", "2b", 0, 0.5, 0.5], ["Cu", "4g", 0, 0.2954, 0]], "relaxed_in": "r²SCAN", "starting_structure": "a calculated one from the Alexandria database"}, "ground_state": {"method": "r²SCAN", "program": "dft", "energy_above_hull_meV_per_atom": 35, "magnetic_order": "none"}, "notes_on_the_results": {"notes": ["The free electrons' plasma energy is 4.41 eV (4.8 along a, 5.0 along b and 3.1 along c). The plasmon is given for light polarised along b, where the crystal conducts best. That polarisation's ε₁ first rises through zero at 5.03 eV, but with an ε₂ of 3.6 that is too damped to count as a plasmon. With such a loss a zero counts only if its width is under a fifth of its energy, and this one's width is 3.10 eV. The lowest zero that is sharp, or has little loss, is the plasmon at 12.18 eV.", "Up to 8 eV, the mean ε₂ of the transitions between bands has local peaks of 8.9 at 3.8 eV and 5.5 at 6.4 eV. For light polarised along b, the ε₂ of the transitions between bands is already over 1 at 0.3 eV, the lowest energy that is looked at, so no onset is given. A clear window, in which it stays under 1 just above the plasmon, is looked for only where the plasmon lies under 5 eV.", "At 633 nm, depending on the polarisation, it reflects 66% along a, 68% along b and 67% along c, a contrast of 2 points.", "The absorption of a small sphere of it in water has no strong, clear peak between 0.5 and 5 eV, but rises to 87 μm² per μm³ by 5 eV. The sphere's plasmon needs ε₁ near −3.5 and a small ε₂.", "From 2.75 eV to 3.99 eV, ε₁ is negative for one polarisation and positive for another, and that is the widest of several such stretches. But to count as hyperbolic it has to be larger in size than ε₂ in both, and no such range is 0.05 eV wide. Within that stretch it comes nearest at 3.20 eV, where ε is 3.5 + 4.7i along a, −3.4 + 4.6i along b and 0.81 + 6.8i along c.", "The remaining notes are on the crystal's structure and ground state.", "The crystal lies 35 meV per atom above another structure of this formula, a measured one (COD 7222594) in space group P4/mbm."]}, "run_times": {"this_property": ["r²SCAN single point with independent-particle optics (5 atoms, 576 k-points, 288-point k-mesh for the optics, 77 bands, k·p interpolation between the k-points): 50 s on 4 vCPUs (Intel Xeon)."]}}